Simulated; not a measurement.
{"formula": "BaPt4In6", "space_group": "P-6m2", "property": "relaxed structure and formation energy", "method": {"name": "r²SCAN", "program": "our DFT code", "known_error": "On alloys and other crystals with few anions or none in our tests, it missed measured formation enthalpies by 0.05 eV per atom and volumes by 1.5% on average. Its competing phases and elements may have used any of our builds. Put on one zero, their energies agreed within 0.13 meV per atom in nine of ten, but about one magnetic run in fifty ended in another state."}, "notes": ["A learned potential took the relaxation's first steps, and DFT finished it. No distortion of lower symmetry was looked for, except any that an order of spins or orbitals brings, so the crystal may be unstable against one.", "The values with spin–orbit coupling rest on a further run, with no atom moved. All the others leave it out. In our tests on six compounds, our DFT code and VASP differed by 0.01 eV per atom on average in the coupling's effect on the formation energy.", "The hull is built from a list of measured and predicted phases of these elements, in the same method. Most of those were relaxed by a learned potential and then loosely by DFT, which in a few left the potential's cell as it was.", "In our tests the cohesive energies of 22 transition metals missed by 0.4 eV per atom on average, and a compound carries its elements' errors in proportion.", "The states at the Fermi level are averaged over about 0.1 eV.", "A label such as Pt1 counts that element's sites, in the structure's order.", "The formation energy is relative to bcc Ba, fcc Pt and tetragonal In.", "Our list of phases has no other structure of this formula, so none was compared."], "values": {"formation_energy_eV_per_atom": -0.703, "energy_above_hull_meV_per_atom": 0, "cohesive_energy_eV_per_atom": 4.26, "band_gap_eV": 0.0, "states_at_fermi_level_per_eV_per_atom": 0.34, "unenhanced_sommerfeld_coefficient_mJ_per_K2_per_mol_of_atoms": 0.81, "density_g_per_cm3": 11.27, "volume_Å3_per_atom": 21.52, "magnetic_order": "none", "formation_energy_with_spin_orbit_eV_per_atom": -0.68, "band_gap_with_spin_orbit_eV": 0.0, "states_at_fermi_level_with_spin_orbit_per_eV_per_atom": 0.34, "dimensions_of_bonding": 3, "is_polar": false, "nearest_neighbours_Å": {"Pt–In": 2.73, "Ba–In": 3.48}, "neighbours": {"Ba": "12 In (6 at 3.48 and 6 at 3.95 Å) and 6 Pt at 3.62 Å", "Pt1": "9 In (3 at 2.73 and 6 at 2.89 Å) [tricapped trigonal prism]", "Pt2": "6 In (2 at 2.77 and 4 at 2.82 Å), 2 Pt at 2.90 Å and 2 Ba at 3.62 Å", "In1": "5 Pt (1 at 2.73 and 4 at 2.82 Å), 6 In (2 at 3.13 and 4 at 3.28 Å) and 2 Ba at 3.95 Å", "In2": "4 Pt (2 at 2.77 and 2 at 2.89 Å), 6 In (2 at 3.21 and 4 at 3.28 Å) and 2 Ba at 3.48 Å [distorted cuboctahedron]"}, "lowest_mixture_of_other_formulas": [{"formula": "Ba4Pt9In13", "space_group": "P-6m2", "share_of_atoms": 0.591, "formation_energy_eV_per_atom": -0.765, "structure_is_by_analogy": true}, {"formula": "PtIn2", "space_group": "Fm-3m", "share_of_atoms": 0.273, "formation_energy_eV_per_atom": -0.608, "structure_is_from": "the Materials Project"}, {"formula": "PtIn", "space_group": "P6_3/mmc", "share_of_atoms": 0.136, "formation_energy_eV_per_atom": -0.626, "structure_is_from": "OQMD"}], "energy_above_that_mixture_meV_per_atom": 0}, "structure": {"cell": {"a": 7.855, "c": 4.429}, "sites": [["Ba", "1a", 0, 0, 0], ["Pt", "1c", "1/3", "2/3", 0], ["Pt", "3k", 0.7899, 0.2101, 0.5], ["In", "3j", 0.534, 0.466, 0], ["In", "3k", 0.197, 0.803, 0.5]], "relaxed_in": "r²SCAN", "before_relaxation": {"source": "a calculated one from the Alexandria database", "space_group": "P-6m2", "cell": {"a": 7.913, "c": 4.483}, "sites": [["Ba", "1a", 0, 0, 0], ["Pt", "1c", "1/3", "2/3", 0], ["Pt", "3k", 0.7908, 0.2092, 0.5], ["In", "3j", 0.5344, 0.4656, 0], ["In", "3k", 0.197, 0.803, 0.5]]}}, "notes_on_the_results": {"notes": ["The relaxed crystal is itself among the listed phases, one from Alexandria.", "No lower state came from starting with parallel or opposed spins."]}, "run_times": {"relaxation_and_ground_state": ["The learned potential PET-MAD, first guess at the structure, which DFT may not use (11 atoms): 12 s on 4 vCPUs (AMD EPYC).", "Our DFT code, r²SCAN single point, 8 runs (11 atoms): from 16 s (200 k-points, light settings) to 34 s (539 k-points) on 4 vCPUs (AMD EPYC), summing to 3.5 min.", "Our DFT code, r²SCAN single point, 4 runs (spin-polarised, light settings): from 14 s (11 atoms, 200 k-points) to 45 s (22 atoms, 180 k-points) on 16 vCPUs (AMD EPYC), summing to 94 s.", "Our DFT code, r²SCAN relaxation, 2 runs (11 atoms): 16 s (225 k-points, 5 steps) and 16 s (539 k-points, 4 steps) on 16 vCPUs (AMD EPYC).", "Our DFT code, r²SCAN single point with band energies (11 atoms, 225 k-points, bands at 116 k-points): 18 s on 16 vCPUs (AMD EPYC).", "Our DFT code, r²SCAN single point with density of states (11 atoms, 112 k-points, 896-point k-mesh for the density of states): 35 s on 4 vCPUs (AMD EPYC).", "Our DFT code, r²SCAN+SOC single point with density of states (11 atoms, 112 k-points, 896-point k-mesh for the density of states): 36 s on 16 vCPUs (AMD EPYC).", "Together these used 65 vCPU-minutes."]}}